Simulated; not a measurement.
{"formula": "Ca9CdO10", "space_group": "C2/m", "property": "point defect", "of": {"defect": "Cl on O's site", "site": ["O", "8j", 0.2481, 0.1006, 0.248]}, "method": {"name": "HSE06 supercell at one k-point, with the atoms held where r²SCAN left them after a search in PBEsol, and corrected for its size", "program": "VASP 6.6.1, with our DFT code for the band gap and the permittivities, and pydefect 0.10.1 for the correction"}, "notes": ["Charges from +1 to −3 were calculated, in a supercell of 60 atoms whose images lie 9.6 Å apart. There, at one mean-value k-point, away from Γ, VASP relaxed 21 defect structures with PBEsol, and then, with r²SCAN, the best at each charge that the defect held. A relaxation stops, often at its first step in the second functional, once it is predicted to gain under 4 meV more in the first or 8 meV in the second, and that gain is counted. One that runs out of steps may have up to 50 meV left. The size correction (after Kumagai and Oba) uses a static permittivity of 14.3. Of three sites it is on the one that is lowest at a charge of +1, by 0.10 and 0.12 eV in PBEsol. Its other charges were started only there, and on another site its levels may differ.", "Only the nearest neighbours are listed, so longer bonds may be left out.", "The remaining notes are on the crystal's structure and ground state.", "The gap in r²SCAN is typically 20 to 30% too narrow, by our tests."], "caution": "Some of these results are doubtful; see the notes after them.", "structure": {"cell": {"a": 5.859, "b": 16.909, "c": 5.859, "beta": 109.48}, "sites": [["Ca", "2a", 0, 0, 0], ["Ca", "4g", 0, 0.2006, 0], ["Ca", "4g", 0, 0.4008, 0], ["Ca", "4h", 0, 0.0994, 0.5], ["Ca", "4h", 0, 0.301, 0.5], ["Cd", "2d", 0, 0.5, 0.5], ["O", "4i", 0.2477, 0, 0.7522], ["O", "8j", 0.2481, 0.1006, 0.248], ["O", "8j", 0.2501, 0.1998, 0.75]], "relaxed_in": "r²SCAN", "starting_structure": "a guess, made by putting other elements into another crystal's structure, and relaxing or resizing it with learned potentials"}, "values": {"host_band_gap_eV": 5.09, "stable_charges": null, "transition_levels": [{"charges": "+1/-1", "above_valence_band_eV": null, "below_conduction_band_eV": null}]}, "ground_state": {"method": "r²SCAN", "program": "our DFT code", "energy_above_hull_meV_per_atom": 0, "magnetic_order": "none"}, "notes_on_the_results": {"notes": ["VASP then ran HSE06 on five of the defect's structures and on the perfect cell, with the atoms held. Those are the states that were stable in r²SCAN or might become so, and the hybrid hasn't tested any other charge. The valence-band top is the perfect cell's highest level, moved by r²SCAN's step from its k-point to the true top, and the gap of 5.1 eV is HSE06's by our DFT code.", "The study in r²SCAN has these doubts. At a charge of 0 the electron is loosely trapped. In our tests such ones came out up to 1.1 eV deeper than in HSE06, so that charge's energy and levels aren't settled. A charge more negative than −1 would be unusual for this defect, and isn't counted. Its last electrons may be trapped on the host's atoms beside it. Whether a charge more negative than 0 is stable isn't known, since that turns on an energy that this method can't give. The hybrid ran only on its structures, so a level beside a charge of −3 isn't settled here either.", "As the Fermi level rises through the gap, the defect's charge seems to go from +1 to −1, then −3. (+1/−1) isn't settled: at a charge of 0, the study in r²SCAN, with self-interaction taken out, traps its electron, and the hybrid binds it less than that study does, and by under 0.6 eV if at all, on a structure from that study. Whatever that state's energy, the charges +1 and −1 cross 4.80 eV above the valence-band top and 0.29 eV below the conduction-band bottom, so the donor level is at least that deep. The charge of −1 may not be stable at all, since the state at a charge of 0 may lie lower. (−1/−3) isn't settled, and came out 5.00 eV above the valence-band top and 0.09 eV below the conduction-band bottom. It takes more than one electron at once (negative U), and there the charge −2 lies 0.14 eV higher.", "Counting from the valence-band top, the study from r²SCAN's energies, in the same gap, has (+1/0) at 4.29 eV; (0/−3) unsettled at 5.07 eV. That study's energy at a charge of 0 isn't plain r²SCAN's, whose self-interaction tends to spread a carrier. The trapped electron's energy is taken from its orbital, as calculated in the same structure without that carrier. Not all of that study's levels are settled.", "At a charge of +1, it has 5 Ca at 2.59 to 2.65 Å and 1 Cd at 2.60 Å, where O had 5 Ca at 2.39 Å and 1 Cd at 2.41 Å. At a charge of −1, it has 5 Ca at 2.58 to 2.67 Å, 1 Cd at 2.61 Å and 1 O at 3.15 Å, where O had 5 Ca at 2.39 Å and 1 Cd at 2.41 Å. At a charge of −3, it has 1 Cd at 2.60 Å and 5 Ca at 2.62 to 2.69 Å, where O had 5 Ca at 2.39 Å and 1 Cd at 2.41 Å.", "With self-interaction taken out, the study in r²SCAN traps an electron 0.80 eV from the conduction-band bottom, at a charge of 0. Methods can differ by half an eV or more on such a carrier, even on one structure.", "That near the conduction-band bottom, and at so high a charge, (−1/−3) may not lie in the gap at all, given the error of the correction for the cell's size.", "These further numbers aren't settled. A state at a charge of 0 isn't counted, since a carrier is bound less than in r²SCAN with its self-interaction taken out. If it is counted, then by HSE06's own states, at +1, 0, −1, −2 and −3, the metastable (+1/0) lies 0.16 eV below the conduction-band bottom.", "HSE06 often makes so wide a gap too narrow, by a few tenths of an eV or, in the widest, by over 2 eV, so levels may lie further from one edge or both than is given, and one just inside the true gap may be missed."], "on_the_method": {"known_error": "Twenty donors' levels were 0.13 eV from measured ones on average, but the eight deeper than 0.1 eV were 0.3 off and the worst 1.2."}}, "run_times": {"this_property": ["Our DFT code, r²SCAN single point (20 atoms, 40 k-points): 22 s on 4 vCPUs (Intel Xeon).", "Our DFT code, HSE06 single point with band energies (20 atoms, 24 k-points, bands at 4 k-points): 3.2 min on 16 vCPUs (Intel Xeon).", "Our DFT code, r²SCAN single point with band energies (20 atoms, 75 k-points, bands at 4 k-points): 43 s on 4 vCPUs (Intel Xeon).", "Our DFT code, r²SCAN DFPT Γ-point phonons, permittivity and Born charges with their ground state (20 atoms, 40 k-points, further k-points of its own for the field's response): 29 s on 16 vCPUs (AMD EPYC).", "pydefect, finite-size charge corrections, 31 runs: 2 to 4 s each on 4 vCPUs (AMD EPYC), summing to 91 s.", "Its runs, timed or not, include those on the perfect crystal, and the semilocal search for the defect's structures."]}}